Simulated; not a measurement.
{"formula": "Zr2TiNi", "space_group": "P4mm", "property": "orbital make-up of the electronic states", "method": {"name": "r²SCAN, with Löwdin's projections of the states", "program": "our DFT code", "known_error": "In our tests on 61 crystals, our DFT code and VASP agreed within 0.05 eV on a centre and 1 point on a share nine times in ten, but another choice of orbitals often changes a share by 10 to 60% of itself, and typically moves a centre by 0.1 eV, or by 0.3 for an early metal's d and 0.7 for a metal's p."}, "notes": ["Our DFT code projects the states on free atoms' orbitals, made orthogonal by Löwdin's method, and our own script averages over energy, so counts and shares are approximate.", "A shell's centre is the mean energy of the middle 80% of its filled states, over all its element's atoms, and its marks are the means around their 10% and 90% points. Its count includes its share of the bonds, so a formally empty shell has one too.", "Energies are from the Fermi level, and states are counted down to −12 eV, or −17 for Zr 4d and Ti 3d. A shell may have gaps between its marks, so its centre is a mean and needn't be a level. Weight in a distant band can pull a mark far out, and the centre too.", "Densities of states are of both spins, and are converged to about 5%, except beside narrow peaks and in dips. Those at the Fermi level are averaged over about 0.1 eV, so beside a steep edge they take in its tail.", "The rest of the states lies in shells that aren't named, such as most elements' outer s, or in no orbital, as between the atoms. Most metals' empty p shells aren't projected on, so their neighbours' counts and shares take in part of that weight."], "structure": {"cell": {"a": 3.098, "c": 7.535}, "sites": [["Zr", "1a", 0, 0, 0], ["Zr", "1b", 0.5, 0.5, 0.3114], ["Ti", "1a", 0, 0, 0.5833], ["Ni", "1b", 0.5, 0.5, 0.7558]], "relaxed_in": "r²SCAN", "starting_structure": "a calculated one from the Alexandria database"}, "values": {"filled_shells": {"Zr 4d": {"electrons_per_atom": 3.2, "centre_eV": -1.42, "lower_mark_eV": -3.2, "upper_mark_eV": -0.2}, "Ti 3d": {"electrons_per_atom": 2.9, "centre_eV": -1.62, "lower_mark_eV": -3.3, "upper_mark_eV": -0.2}, "Ni 3d": {"electrons_per_atom": 8.8, "centre_eV": -2.23, "lower_mark_eV": -3.1, "upper_mark_eV": -0.9}}, "states_at_the_fermi_level_per_eV_per_atom": 1.07, "mean_states_per_eV_per_atom_in_ranges_from_the_fermi_level": {"−1.5 to 0 eV": 1.22, "−0.3 to 0 eV": 1.44, "0 to 0.3 eV": 0.76, "0 to 1.5 eV": 1.12}, "shares_at_the_fermi_level_percent": {"Zr 4d": 47, "Ti 3d": 23, "Ni 3d": 13, "the rest": 16}, "states_at_the_fermi_level_per_eV_per_atom_of_its_element": {"Zr 4d": 1.01, "Ti 3d": 1.0, "Ni 3d": 0.55}}, "ground_state": {"method": "r²SCAN", "program": "our DFT code", "energy_above_hull_meV_per_atom": 82, "magnetic_order": "none"}, "notes_on_the_results": {"notes": ["Within 1.5 eV of the Fermi level the density of states, per eV and atom and averaged over about 0.1 eV, is highest (1.69) at −0.30 eV. It stays above half of that from −1.38 to +0.13 eV. Within 1.5 eV of the Fermi level it is lowest (0.62) at +0.25 eV."]}, "run_times": {"this_property": ["Our DFT code, r²SCAN single point with density of states (4 atoms, 605 k-points, 3,969-point k-mesh for the density of states): 26 s on 4 vCPUs (AMD EPYC)."]}}